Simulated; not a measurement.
{"step": "MoH* → Mo* + H*", "face": "Mo(111)", "about": "Part of a network of reactions for the thermal atomic layer deposition of Mo on itself. The slab was cut from the crystal at rev-vdW-DF2's lattice (a = 3.149 Å), and is 9.7 Å thick, with its lowest 50% of atoms held. In rev-vdW-DF2 its surface energy is 8% above that of the lowest face that was tried, (110). In rev-vdW-DF2's tests of this slab with Cl, CO and an adatom, a finer k-mesh than the energies' moved an energy of adsorption by up to 0.03 eV (1.5%), a wider cell (where the site was the same) by 0.010 eV (0.6%), and more held layers by 0.06 eV (3.7%), where the percentages are of those energies' mean size.", "method": "Plane-wave PAW DFT in our DFT code. rev-vdW-DF2 made the structures and vibrations, from starts that learned potentials proposed, and r²SCAN+rVV10, optB88-vdW and RPBE are single points on those structures. optB88-vdW is close kin to rev-vdW-DF2, so their agreement shows little, and RPBE has no dispersion, so it binds large fragments too weakly. A star marks what is adsorbed. Each fragment is alone in its cell on a clean face, where a film that grows is crowded and rough. Energies are electronic, with no zero-point energy unless they say so. The slab is Mo84, with its lowest 42 atoms held, in a cell of 1.20 nm² by 25 Å, with a dipole correction. Its k-mesh is 2×2 shifted for structures and 3×3 shifted for energies, which are extrapolated from a Gaussian smearing of 0.2 eV. Each energy had a search for lower electronic states. rev-vdW-DF2's also tested for a magnet, and the other methods have spin only where it found one. Wavenumbers are with the slab held still, so by the reduced mass the stretch of a bond to one of its atoms is too low, by up to about half where that atom is much the lighter. Reactants and products are each at their lowest found, and apart, from runs that aren't among those timed here. Atoms count as bonded within 1.22 times the sum of their covalent radii plus 0.1 Å, and hollows of different stacking aren't told apart.", "search": "The learned potential PET-MAD began 18 scans and 40 guesses with the bonds half made, and refined the lowest, which it also tried at 24 other places. Another learned potential climbed from 32 copies of the lowest tops. DFT tried 1 of the lowest paths, and a lower one may exist. Moves between sites and conformers are taken to be faster than the step. One calculator jumped between all these structures, which is the likely cause of any warning on its trajectory's energy.", "known_errors": ["Against 15 barriers of small molecules on Ru, Rh, Ir and NiAl, derived from measurements (three are those of functionals that match molecular beams, one of them RPBE), the mean absolute error was 0.41 eV (46% of the mean size) in rev-vdW-DF2, 0.50 (55%) in r²SCAN+rVV10, 0.35 (39%) in optB88-vdW and 0.16 (18%) in RPBE. On average rev-vdW-DF2 put the 7 from the gas 0.56 eV (77%) too low, the 5 splittings on the surface 0.29 eV (31%) too low and the 3 recombinations 0.28 eV (22%) too high. In rev-vdW-DF2, 29 differences between them of over 0.2 eV (0.87 on average) were 58% off, and 86% had the right sign. So rev-vdW-DF2 missed our pass mark (0.2 eV and 25%, with differences under 50% off and 85% right in sign). RPBE met it. Trends between faces are barely tested. No measured case had a halogen, a precursor or a large ligand, or was on Mo or a silicide.", "In all 26 whole reactions that were checked against tabulated enthalpies (of metal halides, carbonyls and RuO₄), all four methods put the way from the gaseous precursor to the film too far uphill, by a mean 1.6 to 1.9 eV a molecule (47% to 57% of the mean size). Their spread doesn't show this error, and how it's shared among the steps is unknown.", "A random 162 steps were searched again on PET-MAD alone, about three times as hard and from another seed. In rev-vdW-DF2 its top was over 0.1 eV lower (about 14% of a typical barrier) in 24, and that much higher in 11. Only 10 of the lower ones were converged saddles that lead to the products, and those were at most 0.5 eV lower.", "As a test of the program alone, VASP made r²SCAN+rVV10 single points on the same structures for 1099 steps of smaller fragments without spin. Its barriers differed from our DFT code's by a mean 0.004 eV (0.6% of their mean size), and by at most 0.03."], "outcome": "The top is a saddle that was converged on DFT's forces, with a negative curvature along its mode. DFT relaxations from its two sides gave the structures before and after it. Those could stop at 0.05 eV/Å, so either may be a shelf and no true minimum.", "top_above_the_reactants_eV": {"rev-vdW-DF2": 0.23, "r²SCAN+rVV10": 0.28, "optB88-vdW": 0.24, "RPBE": 0.27, "range": "0.05 eV, 20% of their mean size (0.05 eV without RPBE)"}, "reaction_energy_eV": {"rev-vdW-DF2": 0.06, "r²SCAN+rVV10": 0.08, "optB88-vdW": 0.06, "RPBE": 0.08, "range": "0.02 eV, of values near zero (0.02 eV without RPBE)", "signs": "agree"}, "rates": {"about": "By transition-state theory, at kT/h over the highest in free energy of the top and the two sides, with no tunnelling, diffusion or count of equivalent paths. Where two fragments meet, a constant is per site, and is to be multiplied by both coverages. The adsorbate's atoms vibrate harmonically on a rigid slab, with imaginary modes and those under 50 cm⁻¹ raised to that, which understates the entropy of what is loosely bound.", "°C": [200, 300, 400], "forward": {"rev-vdW-DF2_zero_point_change_to_the_top_eV": -0.05, "rev-vdW-DF2_prefactor_over_the_top_at_300_°C_per_s": "9.2e+12", "log10_rate_constant_per_s": {"rev-vdW-DF2": [11.0, 11.4, 11.6], "r²SCAN+rVV10": [10.4, 10.9, 11.2], "optB88-vdW": [10.9, 11.3, 11.6], "RPBE": [10.5, 11.0, 11.3], "range": [0.6, 0.5, 0.4], "range_without_RPBE": [0.6, 0.5, 0.4]}}, "backward": {"rev-vdW-DF2_zero_point_change_to_the_top_eV": -0.04, "rev-vdW-DF2_prefactor_over_the_top_at_300_°C_per_s": "6.6e+12", "log10_rate_constant_per_s": {"rev-vdW-DF2": [11.4, 11.6, 11.9], "r²SCAN+rVV10": [11.0, 11.3, 11.6], "optB88-vdW": [11.2, 11.5, 11.7], "RPBE": [11.1, 11.4, 11.7], "range": [0.4, 0.3, 0.3], "range_without_RPBE": [0.4, 0.3, 0.3]}}}, "in_rev-vdW-DF2": {"apart": {"MoH*": "Mo to 7 Mo; H to 1 Mo", "Mo*": "Mo to 7 Mo", "H*": "H to 2 Mo"}, "along_the_path": {"before": {"eV_against_the_top_on_the_structures_mesh": -0.13, "parting_Mo1–H2_Å": 2.02, "bonded": "Mo to 7 Mo; H to 2 Mo"}, "top": {"eV_against_the_top_on_the_structures_mesh": 0.0, "parting_Mo1–H2_Å": 3.06, "bonded": "Mo to 7 Mo; H to 2 Mo"}, "after": {"eV_against_the_top_on_the_structures_mesh": -0.13, "parting_Mo1–H2_Å": 3.51, "bonded": "Mo to 7 Mo; H to 2 Mo"}}, "at_the_top": {"bonds_to_the_slab_Å": {"Mo1–Mo(s)": [2.4, 2.62, 2.68, 2.69, 3.0, 3.02, 3.03], "H2–Mo(s)": [1.87, 2.04]}, "bader_charge_e": -0.53, "bader_charges_e": {"Mo1": -0.12, "H2": -0.41}, "work_function_eV": {"clean": 4.27, "with_it": 4.25}, "d_band_centre_of_the_bonded_atoms_when_clean_eV": -0.17, "largest_move_of_a_slab_atom_Å": 0.12, "wavenumbers_cm-1": "155i 116 120 206 632 1335", "structure_Å": "Mo1 0.00 0.00 0.84; H2 -2.61 1.59 0.88; Mo(s) -0.03 0.02 -1.56; Mo(s) 0.82 -2.45 -0.69; Mo(s) 1.68 2.00 -0.68; Mo(s) -2.59 0.51 -0.65; Mo(s) -1.69 -1.94 0.07; Mo(s) 2.46 -0.46 0.07; Mo(s) -0.92 2.42 0.09"}}, "run_times": ["a search for a fragment's poses with the learned potential PET-MAD (86 atoms): 184 s on 16 vCPUs (Intel Xeon).", "a search for a step's saddles with the learned potential PET-MAD (86 atoms): 423 s on 16 vCPUs (AMD EPYC).", "rev-vdW-DF2 search for a saddle and its ends in our DFT code, with the learned potential PET-MAD choosing the steps (86 atoms): 850 s on 16 vCPUs (AMD EPYC).", "rev-vdW-DF2 relaxation of a slab in our DFT code (84 atoms): 71 s on 16 vCPUs (Intel Xeon).", "rev-vdW-DF2 single point on a slab in our DFT code, with a search for lower electronic states, 3 runs (84 to 86 atoms): 55 to 929 s each on 16 vCPUs (AMD EPYC, Intel Xeon).", "r²SCAN+rVV10 single point on a slab in our DFT code, with a search for lower electronic states, 2 runs (84 to 86 atoms): 183 to 363 s each on 16 vCPUs (AMD EPYC, Intel Xeon).", "optB88-vdW single point on a slab in our DFT code, with a search for lower electronic states, 2 runs (84 to 86 atoms): 81 to 142 s each on 16 vCPUs (Intel Xeon).", "RPBE single point on a slab in our DFT code, with a search for lower electronic states, 2 runs (84 to 86 atoms): 168 to 194 s each on 16 vCPUs (Intel Xeon).", "searches for saddles and their ends with a learned potential, and not DFT (86 atoms): 13 s on one shared H100.", "rev-vdW-DF2 force constants of an adsorbate by finite differences in our DFT code (86 atoms): 277 s on 16 vCPUs (AMD EPYC)."]}